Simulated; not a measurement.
{"formula": "Mg2Pd2Au", "space_group": "Cmc2_1", "property": "relaxed structure and formation energy", "method": {"name": "r²SCAN", "program": "dft", "known_error": "On alloys and other crystals with few anions or none in our tests, it missed measured formation enthalpies by 0.05 eV per atom and volumes by 1.5% on average. Its competing phases and elements may have used any of our builds. Put on one zero, their energies agreed within 0.13 meV per atom in nine of ten, but about one magnetic run in fifty ended in another state."}, "notes": ["A learned potential took the relaxation's first steps, and DFT finished it. No distortion of lower symmetry was looked for, except any that an order of spins or orbitals brings, so the crystal may be unstable against one.", "The values with spin–orbit coupling rest on a further run, with no atom moved. All the others leave it out.", "The hull is built from a list of measured and predicted phases of these elements, in the same method. Most of those were relaxed by a learned potential and then loosely by DFT, which in a few left the potential's cell as it was.", "In our tests the cohesive energies of 22 transition metals missed by 0.4 eV per atom on average, and a compound carries its elements' errors in proportion.", "The states at the Fermi level are averaged over about 0.1 eV.", "A label such as Mg1 counts that element's sites, in the structure's order.", "The formation energy is relative to hcp Mg, fcc Pd (ferromagnetic in r²SCAN, unlike the real metal; the moments lower that metal by about 10 meV per Pd atom) and fcc Au.", "Our list of phases has no other structure of this formula, so none was compared."], "structure": {"cell": {"a": 4.269, "b": 13.875, "c": 5.501}, "sites": [["Mg", "4a", 0, 0.0832, 0], ["Mg", "4a", 0, 0.2968, 0.2034], ["Pd", "4a", 0, 0.3137, 0.6907], ["Pd", "4a", 0, 0.4895, 0.266], ["Au", "4a", 0, 0.1144, 0.491]], "relaxed_in": "r²SCAN", "before_relaxation": {"source": "a calculated one from the Alexandria database", "space_group": "Cmc2_1", "cell": {"a": 4.352, "b": 13.894, "c": 5.548}, "sites": [["Mg", "4a", 0, 0.0834, 0], ["Mg", "4a", 0, 0.2969, 0.1985], ["Pd", "4a", 0, 0.3136, 0.6856], ["Pd", "4a", 0, 0.4895, 0.2723], ["Au", "4a", 0, 0.1153, 0.4903]]}}, "values": {"formation_energy_eV_per_atom": -0.587, "energy_above_hull_meV_per_atom": 58, "cohesive_energy_eV_per_atom": 3.6, "band_gap_eV": 0.0, "states_at_fermi_level_per_eV_per_atom": 0.26, "unenhanced_sommerfeld_coefficient_mJ_per_K2_per_mol_of_atoms": 0.61, "density_g_per_cm3": 9.35, "volume_Å3_per_atom": 16.29, "magnetic_order": "none", "formation_energy_with_spin_orbit_eV_per_atom": -0.59, "band_gap_with_spin_orbit_eV": 0.0, "states_at_fermi_level_with_spin_orbit_per_eV_per_atom": 0.26, "dimensions_of_bonding": 3, "is_polar": true, "nearest_neighbours_Å": {"Mg–Pd": 2.63, "Mg–Au": 2.73}, "neighbours": {"Mg1": "6 Pd (2 at 2.69, 2 at 2.78 and 2 at 2.90 Å), 3 Au (2 at 2.74 and 1 at 2.83 Å) and 3 Mg (2 at 3.16 and 1 at 3.17 Å)", "Mg2": "5 Pd at 2.63 to 2.83 Å, 3 Au (2 at 2.73 and 1 at 2.99 Å) and 3 Mg (2 at 3.16 and 1 at 3.17 Å)", "Pd1": "6 Mg at 2.63 to 2.83 Å, 1 Pd at 2.76 Å and 3 Au (2 at 2.88 and 1 at 2.98 Å)", "Pd2": "5 Mg (2 at 2.69, 1 at 2.70 and 2 at 2.90 Å), 3 Pd (1 at 2.76 and 2 at 2.77 Å) and 4 Au (2 at 2.99 and 2 at 3.01 Å)", "Au": "6 Mg at 2.73 to 2.99 Å and 7 Pd at 2.88 to 3.01 Å"}, "lowest_mixture_of_other_formulas": [{"formula": "MgPd", "space_group": "Pm-3m", "share_of_atoms": 0.6, "formation_energy_eV_per_atom": -0.717, "structure_is_from": "the Materials Project"}, {"formula": "MgPdAu2", "space_group": "P4/mmm", "share_of_atoms": 0.4, "formation_energy_eV_per_atom": -0.536, "structure_is_from": "Alexandria"}], "energy_above_that_mixture_meV_per_atom": 58}, "notes_on_the_results": {"notes": ["No lower state came from starting with parallel spins."]}, "run_times": {"relaxation_and_ground_state": ["The learned potential PET-MAD, first guess at the structure, which DFT may not use (10 atoms): 12 s on 4 vCPUs (Intel Xeon).", "r²SCAN single point, 5 runs (10 atoms): from 15 s (200 k-points, light settings) to 47 s (576 k-points) on 4 vCPUs (Intel Xeon), summing to 2.1 min.", "r²SCAN relaxation (10 atoms, 240 k-points, 6 steps): 6 s on 16 vCPUs (AMD EPYC).", "r²SCAN single point with band energies (10 atoms, 270 k-points, bands at 238 k-points): 10 s on 16 vCPUs (AMD EPYC).", "r²SCAN single point with density of states (10 atoms, 144 k-points, 1,152-point k-mesh for the density of states): 11 s on 16 vCPUs (AMD EPYC).", "r²SCAN+SOC single point with density of states (10 atoms, 144 k-points, 1,152-point k-mesh for the density of states): 37 s on 16 vCPUs (Intel Xeon).", "Together these used 26 vCPU-minutes."]}}